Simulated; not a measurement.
{"formula": "Si2CN4", "space_group": "Aea2", "property": "a dopant's or impurity's charge states, levels and formation energy", "of": {"defect": "Ru on Si's site"}, "series": ["Guests on Si's site in Si2CN4 (Aea2)", "Ru on Si's site in different crystals"], "results": {"r²SCAN": {"method": {"name": "r²SCAN supercell at one k-point, searched from several starting structures in PBEsol, corrected for its size, and set against HSE06's band edges, with the energies of the states that are stable or nearly so from a larger supercell of 168 atoms", "program": "VASP 6.6.1 for the supercells and the alignment of the band edges, and our DFT code for the host's permittivities, gap in HSE06 and competing phases, with our own scripts for the search, the relaxations and the size correction", "known_error": "As it's run here, against 33 measured levels of 4d and 5d metals on a site (21 in Si or Ge), this method was 0.18 eV off on average, or 14% of the gap (35% at worst), and mostly too high, where guessing mid-gap is 26% off. Any that it didn't find in the gap (5) count as at its edge. That passed our mark. The tests of the method as it's run here weren't blind: the calculation, and our rules for which values count, were refined after results on those cases had been seen, though nothing was fitted to them. Formation energies were checked only for 8 interstitial 3d metals in Si, and were 0.43 eV (16%) from measured ones on average, and mostly too low.", "formation_energies": "They are VASP's, all lowered by 0.07 eV, which is our DFT code's difference from it on single points at a charge of 0, each with its own elements. That is because VASP's PAW files here are lighter."}, "values": {"host_band_gap_in_HSE06_eV": 5.77, "stable_charges": [2, 1, 0, -1, -2, -3], "transition_levels": [{"charges": "+2/+1", "above_valence_band_eV": 0.18, "below_conduction_band_eV": 5.59}, {"charges": "+1/0", "above_valence_band_eV": 1.53, "below_conduction_band_eV": 4.25}, {"charges": "0/-1", "above_valence_band_eV": 2.93, "below_conduction_band_eV": 2.84}, {"charges": "-1/-2", "above_valence_band_eV": 4.49, "below_conduction_band_eV": 1.28}, {"charges": "-2/-3", "above_valence_band_eV": 5.12, "below_conduction_band_eV": 0.66}], "formation_energy_with_fermi_level_at_valence_band_top_eV": {"+3": 2.13, "+2": 1.68, "+1": 1.86, "0": 3.38, "-1": 6.31, "-2": 10.8, "-3": 15.92, "-4": 22.24}, "formation_energy_with_fermi_level_in_mid_gap_eV": 3.38, "growth_for_these_energies": {"chemical_potentials_from_elements_at_0_K_eV": {"Ru": 0.0, "Si": -2.98}, "in_equilibrium_with": ["the phases into which the crystal would decompose, in its place", "elemental Ru", "solid Si₃N₄ from the Materials Project"]}, "unpaired_electrons": {"+2": null, "+1": 1, "0": 0, "-1": 1, "-2": null, "-3": null}, "capture_of_a_carrier": {"charge_before": -1, "captures": "hole", "zero_phonon_line_eV": 2.93, "relaxation_energy_eV": 1.0, "mean_phonon_energy_meV": 79, "huang_rhys_factor": null, "classical_barrier_to_nonradiative_capture_eV": 0.92, "emission_peak_if_radiative_eV": 1.92, "emission_width_at_300_K_eV": 0.69}, "further_charges_may_be_stable": true}, "bader_charges": {"method": "Bader's partition of r²SCAN's density in our DFT code, on VASP's structures and spins, in units of e. They are usually much smaller than formal charges.", "by_the_cell's_charge": {"+2": {"guest": 1.67, "atom_that_it_replaces": 3.25, "nearest_neighbours": [{"element": "N", "count": 4, "mean_charge": -1.6, "in_the_perfect_crystal": -2.26}]}, "+1": {"guest": 1.59, "atom_that_it_replaces": 3.25, "nearest_neighbours": [{"element": "N", "count": 4, "mean_charge": -1.69, "in_the_perfect_crystal": -2.26}]}, "0": {"guest": 1.44, "atom_that_it_replaces": 3.25, "nearest_neighbours": [{"element": "N", "count": 4, "mean_charge": -1.8, "in_the_perfect_crystal": -2.26}]}, "−1": {"guest": 1.28, "atom_that_it_replaces": 3.25, "nearest_neighbours": [{"element": "N", "count": 4, "mean_charge": -1.91, "in_the_perfect_crystal": -2.26}]}, "−2": {"guest": 0.97, "atom_that_it_replaces": 3.25, "nearest_neighbours": [{"element": "N", "count": 5, "mean_charge": -1.93, "in_the_perfect_crystal": -2.17}]}, "−3": {"guest": 0.86, "atom_that_it_replaces": 3.25, "nearest_neighbours": [{"element": "C", "count": 1, "mean_charge": 1.13, "in_the_perfect_crystal": 1.94}, {"element": "N", "count": 4, "mean_charge": -1.97, "in_the_perfect_crystal": -2.26}]}}}, "second_code": {"method": "Our DFT code repeated the stable states in r²SCAN as single points on VASP's structures and spins, with its own PAW files and its own energies of the elements. It then searched each for a lower electronic state, with the spin free and the atoms held. The structures, the band edges, any change in a larger supercell and any hydrogen-like estimate are taken from the first calculation, so those aren't checked.", "levels_above_valence_band": {"(+2/+1)": {"VASP_eV": 0.18, "dft_eV": 0.19, "difference_as_percent_of_the_gap": 0.3}, "(+1/0)": {"VASP_eV": 1.53, "dft_eV": 1.56, "difference_as_percent_of_the_gap": 0.5}, "(0/−1)": {"VASP_eV": 2.93, "dft_eV": 2.92, "difference_as_percent_of_the_gap": -0.1}, "(−1/−2)": {"VASP_eV": 4.49, "dft_eV": 4.51, "difference_as_percent_of_the_gap": 0.4}, "(−2/−3)": {"VASP_eV": 5.12, "dft_eV": 5.1, "difference_as_percent_of_the_gap": -0.3}}, "formation_energy_from_the_elements_in_mid_gap": {"VASP_eV": 6.43, "dft_eV": 6.36, "difference_as_percent": -1.1}, "search_by_charge": {"+2": "It found no state more than 0.05 eV lower.", "+1": "It found no state more than 0.05 eV lower.", "0": "It found no state more than 0.05 eV lower.", "−1": "It found no state more than 0.05 eV lower.", "−2": "It found no state more than 0.05 eV lower.", "−3": "It found no state more than 0.05 eV lower."}}, "g0w0": {"method": "Our DFT code ran G₀W₀ from r²SCAN, without spin–orbit coupling, on the host's own cell, with a k-mesh of 3×3×3, and on the defect's closed shells, with the supercell's 84 sites and one k-point. A closed shell's quasiparticle gives the level with the atoms held, and our own code corrects that for the cell's size, taking its charge as a point. VASP's energy of the relaxation that follows is added where an electron leaves, and subtracted where one arrives. A level that takes several electrons at once is the mean of its steps. These levels weren't converged in the cell's size or checked against measurements, and a d or f level can depend strongly on the functional from which G₀W₀ starts.", "host's_gap_eV": 7.07, "levels": {"(+2/+1)": {"r²SCAN's_level_as_percent_of_HSE06's_gap": 3, "doubt": "Our DFT code warned of this quasiparticle, or it mixes several of r²SCAN's orbitals.", "G₀W₀'s_level_above_its_valence_band_eV": 0.41, "as_percent_of_its_gap": 6, "steps": [{"from_charge": 2, "to_charge": 1, "G₀W₀'s_level_with_the_atoms_held_eV": 0.85, "r²SCAN's_relaxation_energy_eV": 0.35, "change_in_a_larger_supercell_eV": -0.09}]}, "(+1/0)": {"r²SCAN's_level_as_percent_of_HSE06's_gap": 26, "G₀W₀'s_level_above_its_valence_band_eV": 2.0, "as_percent_of_its_gap": 28, "steps": [{"from_charge": 0, "to_charge": 1, "G₀W₀'s_level_with_the_atoms_held_eV": 1.47, "r²SCAN's_relaxation_energy_eV": 0.57, "change_in_a_larger_supercell_eV": -0.04}]}, "(0/−1)": {"r²SCAN's_level_as_percent_of_HSE06's_gap": 51, "G₀W₀'s_level_above_its_valence_band_eV": 3.41, "as_percent_of_its_gap": 48, "steps": [{"from_charge": 0, "to_charge": -1, "G₀W₀'s_level_with_the_atoms_held_eV": 4.27, "r²SCAN's_relaxation_energy_eV": 0.8, "change_in_a_larger_supercell_eV": -0.06}]}, "(−1/−2)": {"r²SCAN's_level_as_percent_of_HSE06's_gap": 78, "G₀W₀'s_level_above_its_valence_band_eV": 5.23, "as_percent_of_its_gap": 74, "steps": [{"from_charge": -2, "to_charge": -1, "G₀W₀'s_level_with_the_atoms_held_eV": 4.44, "r²SCAN's_relaxation_energy_eV": 0.75, "change_in_a_larger_supercell_eV": 0.04}]}, "(−2/−3)": {"r²SCAN's_level_as_percent_of_HSE06's_gap": 89, "G₀W₀'s_level_above_its_valence_band_eV": 5.85, "as_percent_of_its_gap": 83, "steps": [{"from_charge": -2, "to_charge": -3, "G₀W₀'s_level_with_the_atoms_held_eV": 7.34, "r²SCAN's_relaxation_energy_eV": 1.68, "change_in_a_larger_supercell_eV": 0.18}]}}}}, "HSE06": {"method": {"name": "HSE06 supercell at one k-point, with the atoms relaxed from where r²SCAN left them after a search in PBEsol, and also from where the other hybrid did, and corrected for its size, with r²SCAN's changes of energy in a larger supercell of 168 atoms", "program": "Our DFT code, after the semilocal runs in VASP 6.6.1, with our own scripts for the search, the relaxations and the size correction", "known_error": "As it's run here, against 33 measured levels of 4d and 5d metals on a site (21 in Si or Ge), this method was 0.12 eV off on average, or 10% of the gap (32% at worst), and mostly too high, where guessing mid-gap is 26% off. Any that it didn't find in the gap (6) count as at its edge. That passed our mark. The tests of the method as it's run here weren't blind: the calculation, and our rules for which values count, were refined after results on those cases had been seen, though nothing was fitted to them."}, "values": {"host_band_gap_eV": 5.78, "stable_charges": [1, 0, -1, -2, -3], "transition_levels": [{"charges": "+1/0", "above_valence_band_eV": 1.24, "below_conduction_band_eV": 4.55}, {"charges": "0/-1", "above_valence_band_eV": 2.7, "below_conduction_band_eV": 3.08}, {"charges": "-1/-2", "above_valence_band_eV": 4.37, "below_conduction_band_eV": 1.41}, {"charges": "-2/-3", "above_valence_band_eV": 5.4, "below_conduction_band_eV": 0.38}], "capture_of_a_carrier": {"charge_before": 0, "captures": "electron", "zero_phonon_line_eV": 3.08, "relaxation_energy_eV": 1.03, "mean_phonon_energy_meV": 102, "huang_rhys_factor": null, "classical_barrier_to_nonradiative_capture_eV": 1.03, "emission_peak_if_radiative_eV": 2.05, "emission_width_at_300_K_eV": 0.78}, "further_charges_may_be_stable": true}}, "DD-RSH-CAM": {"method": {"name": "DD-RSH-CAM supercell at one k-point, with the atoms relaxed from where r²SCAN left them after a search in PBEsol, and also from where the other hybrid did, and corrected for its size, with r²SCAN's changes of energy in a larger supercell of 168 atoms", "program": "Our DFT code, after the semilocal runs in VASP 6.6.1, with our own scripts for the search, the relaxations and the size correction", "known_error": "As it's run here, against 31 measured levels of 4d and 5d metals on a site (21 in Si or Ge), this method was 0.17 eV off on average, or 13% of the gap (32% at worst), and mostly too high, where guessing mid-gap is 25% off. Any that it didn't find in the gap (6) count as at its edge. That passed our mark. It gave no value for 2 more. The tests of the method as it's run here weren't blind: the calculation, and our rules for which values count, were refined after results on those cases had been seen, though nothing was fitted to them."}, "values": {"host_band_gap_eV": 7.46, "stable_charges": [2, 1, 0, -1, -2, -3, -4], "further_charges_may_be_stable": true, "transition_levels": [{"charges": "+2/+1", "above_valence_band_eV": 0.3, "below_conduction_band_eV": 7.16}, {"charges": "+1/0", "above_valence_band_eV": 1.79, "below_conduction_band_eV": 5.67}, {"charges": "0/-1", "above_valence_band_eV": 3.32, "below_conduction_band_eV": 4.14}, {"charges": "-1/-2", "above_valence_band_eV": 4.88, "below_conduction_band_eV": 2.57}, {"charges": "-2/-3", "above_valence_band_eV": 6.84, "below_conduction_band_eV": 0.62}, {"charges": "-3/-4", "above_valence_band_eV": 7.44, "below_conduction_band_eV": 0.02}], "capture_of_a_carrier": {"charge_before": 0, "captures": "electron", "zero_phonon_line_eV": 4.14, "relaxation_energy_eV": 1.12, "mean_phonon_energy_meV": 107, "huang_rhys_factor": null, "classical_barrier_to_nonradiative_capture_eV": 2.05, "emission_peak_if_radiative_eV": 3.02, "emission_width_at_300_K_eV": 0.83}}}}, "agreement": "The functionals r²SCAN, HSE06 and DD-RSH-CAM agree that this defect can turn positive (a donor level) or negative (an acceptor level), but not on its charges: in r²SCAN it is stable at a charge of +2, +1, 0, −1, −2 and −3; in HSE06 at +1, 0, −1, −2 and −3; in DD-RSH-CAM at +2, +1, 0, −1, −2, −3 and −4. A level counts here however deep it is, and needn't dope the crystal. Further charges may be stable in each. Of the levels that can be compared, (−1/−2) differs most: r²SCAN, HSE06 and DD-RSH-CAM put it 78%, 76% and 65% of the way up their gaps, and differ by 13% of the gap. These results aren't independent: the hybrids start from r²SCAN's structures and spins, or from each other's, and try no other charge, and r²SCAN takes HSE06's band edges. At a charge of −2 the two hybrids ended in different structures. Each tried the other's only where its notes say so, and no value of r²SCAN's comes from either. At a charge of +2 their spins differ, with a net moment of 0 μB in r²SCAN, 0 μB in HSE06 and 2 μB in DD-RSH-CAM. At a charge of −2 their spins differ, with a net moment of 0 μB in r²SCAN, 0 μB in HSE06 and 4 μB in DD-RSH-CAM. At a charge of −3 their spins differ, with a net moment of 1 μB in r²SCAN, 1 μB in HSE06 and 3 μB in DD-RSH-CAM.", "formation_energy_from_the_elements_in_mid_gap": {"about": "The guest comes from its element at 0 K, and any atom that it replaces returns to its own, so no compound limits their chemical potentials. The Fermi level is in the middle of HSE06's gap, and each method has its own lowest charge there. The elements have r²SCAN's structures and magnetic orders in each method, but for weak moments and moves worth under 0.05 eV, and any change that r²SCAN found in a larger supercell is added in each. Unless it's noted otherwise, the r²SCAN and rev-vdW-DF2 values are VASP's, shifted by our DFT code's difference from it on single points in r²SCAN. The HSE06 value comes from the same code and supercells as its levels, with no dispersion forces. The rev-vdW-DF2 value comes from single points in VASP on r²SCAN's structures and spins, at each charge within 0.5 eV of the lowest in r²SCAN. HSE06's and rev-vdW-DF2's formation energies haven't been checked against measurements. The charge in mid-gap is 0 in r²SCAN, −1 in HSE06, 0 in rev-vdW-DF2. HSE06's value rests on elemental Ru, and a hybrid is poorly suited to a metal with partly filled d bands.", "r²SCAN": {"program": "VASP, shifted towards our DFT code", "charge": 0, "energy_eV": 6.36}, "HSE06": {"program": "our DFT code", "charge": -1, "energy_eV": 5.86, "by_charge_with_fermi_level_at_valence_band_top_eV": {"+1": 4.82, "0": 6.05, "−1": 8.76, "−2": 13.13, "−3": 18.53}}, "rev-vdW-DF2": {"program": "VASP, shifted towards our DFT code", "charge": 0, "energy_eV": 6.32}, "agreement": {"on_the_sign": "they agree", "spread_eV": 0.5, "spread_as_percent_of_the_mean_size": 8}}, "explaining_quantities": {"about": "These are for the first supercell, and the charges that came out stable, except those whose energy is only an estimate. Each functional relaxes from the last one's structure, and stops once it's predicted to gain under 8 meV more (16 in r²SCAN, after its first step), so distances may be a few hundredths of an Å off its own minimum, or still the last one's. One k-point can split bonds that should be equal, by as much as 6% for a soft centre in a narrow gap, and so a splitting of that size doesn't show a real distortion. A guest's move off its site may be false too. Orbitals are Kohn–Sham ones at the supercell's one k-point, which misses the band edges, and count from that functional's own valence-band top with no correction for the cell's charge, so they aren't transition levels. The nearest atoms needn't all be bonded.", "host_band_edges_on_r²SCAN's_structure_with_the_mean_potentials_aligned": {"r²SCAN": {"valence_band_top_eV": 0.0, "conduction_band_bottom_eV": 4.94}, "HSE06": {"valence_band_top_eV": -0.61, "conduction_band_bottom_eV": 5.17}}, "host_static_permittivity_in_r²SCAN_principal_values": [5.0, 5.1, 8.9], "r²SCAN": {"moments_and_shares": "within VASP's atomic spheres", "nearest_atoms_of_the_replaced_atom_Å": {"N": [1.69, 1.72, 1.73, 1.73]}, "by_charge": {"+2": {"is_settled": false, "nearest_atoms_Å": {"N": [1.83, 1.86, 1.87, 1.88]}, "guest_off_its_site_Å": 0.15, "largest_move_of_a_host_atom_Å": 0.65, "the_cell's_moment_μB": 0, "highest_filled_orbital": {"eV": -0.05, "percent_on_the_guest": 34}, "lowest_empty_orbital": {"eV": 0.4, "percent_on_the_guest": 45}}, "+1": {"nearest_atoms_Å": {"N": [1.85, 1.9, 1.9, 1.91]}, "guest_off_its_site_Å": 0.2, "largest_move_of_a_host_atom_Å": 0.67, "the_cell's_moment_μB": 1, "moment_on_the_guest_μB": 0.53, "highest_filled_orbital": {"eV": 0.3, "percent_on_the_guest": 40}, "lowest_empty_orbital": {"eV": 1.16, "percent_on_the_guest": 60}}, "0": {"nearest_atoms_Å": {"N": [1.88, 1.92, 1.94, 1.98]}, "guest_off_its_site_Å": 0.26, "largest_move_of_a_host_atom_Å": 0.66, "the_cell's_moment_μB": 0, "highest_filled_orbital": {"eV": 1.2, "percent_on_the_guest": 66}, "lowest_empty_orbital": {"eV": 2.35, "percent_on_the_guest": 66}}, "-1": {"nearest_atoms_Å": {"N": [1.98, 1.99, 2.0, 2.01]}, "guest_off_its_site_Å": 0.37, "largest_move_of_a_host_atom_Å": 0.82, "the_cell's_moment_μB": 1, "moment_on_the_guest_μB": 0.74, "highest_filled_orbital": {"eV": 2.01, "percent_on_the_guest": 75}, "lowest_empty_orbital": {"eV": 3.1, "percent_on_the_guest": 78}}, "-2": {"is_settled": false, "nearest_atoms_Å": {"N": [2.04, 2.08, 2.09, 2.09, 2.46]}, "guest_off_its_site_Å": 0.49, "largest_move_of_a_host_atom_Å": 0.96, "the_cell's_moment_μB": 0, "highest_filled_orbital": {"eV": 3.06, "percent_on_the_guest": 86}, "lowest_empty_orbital": {"eV": 4.32, "percent_on_the_guest": 76}}, "-3": {"is_settled": false, "nearest_atoms_Å": {"N": [1.96, 2.15, 2.15, 2.35], "C": [1.99]}, "guest_off_its_site_Å": 0.81, "largest_move_of_a_host_atom_Å": 1.36, "the_cell's_moment_μB": 1, "moment_on_the_guest_μB": 0.85, "highest_filled_orbital": {"eV": 3.15, "percent_on_the_guest": 81}, "lowest_empty_orbital": {"eV": 4.32, "percent_on_the_guest": 87}}}}, "HSE06": {"moments_and_shares": "Hirshfeld's and Voronoi's, in our DFT code", "nearest_atoms_of_the_replaced_atom_Å": {"N": [1.69, 1.72, 1.73, 1.73]}, "by_charge": {"+1": {"nearest_atoms_Å": {"N": [1.82, 1.86, 1.87, 1.88]}, "guest_off_its_site_Å": 0.19, "largest_move_of_a_host_atom_Å": 0.6, "the_cell's_moment_μB": 1, "moment_on_the_guest_μB": 0.52, "highest_filled_orbital": {"eV": 0.2, "percent_on_the_guest": 21}, "lowest_empty_orbital": {"eV": 2.08, "percent_on_the_guest": 46}}, "0": {"nearest_atoms_Å": {"N": [1.85, 1.89, 1.91, 1.95]}, "guest_off_its_site_Å": 0.25, "largest_move_of_a_host_atom_Å": 0.6, "the_cell's_moment_μB": 0, "highest_filled_orbital": {"eV": 1.0, "percent_on_the_guest": 42}, "lowest_empty_orbital": {"eV": 3.47, "percent_on_the_guest": 48}}, "-1": {"nearest_atoms_Å": {"N": [1.96, 1.98, 1.98, 2.0]}, "guest_off_its_site_Å": 0.35, "largest_move_of_a_host_atom_Å": 0.89, "the_cell's_moment_μB": 1, "moment_on_the_guest_μB": 0.72, "highest_filled_orbital": {"eV": 1.6, "percent_on_the_guest": 54}, "lowest_empty_orbital": {"eV": 4.22, "percent_on_the_guest": 59}}, "-2": {"nearest_atoms_Å": {"N": [2.03, 2.06, 2.07, 2.11]}, "guest_off_its_site_Å": 0.5, "largest_move_of_a_host_atom_Å": 1.11, "the_cell's_moment_μB": 0, "highest_filled_orbital": {"eV": 2.84, "percent_on_the_guest": 67}, "lowest_empty_orbital": {"eV": 5.48, "percent_on_the_guest": 52}}, "-3": {"nearest_atoms_Å": {"N": [1.93, 2.15, 2.15, 2.36], "C": [1.99]}, "guest_off_its_site_Å": 0.81, "largest_move_of_a_host_atom_Å": 1.34, "the_cell's_moment_μB": 1, "moment_on_the_guest_μB": 0.86, "highest_filled_orbital": {"eV": 3.05, "percent_on_the_guest": 63}, "lowest_empty_orbital": {"eV": 5.51, "percent_on_the_guest": 62}}}}, "DD-RSH-CAM": {"moments_and_shares": "Hirshfeld's and Voronoi's, in our DFT code", "nearest_atoms_of_the_replaced_atom_Å": {"N": [1.69, 1.72, 1.73, 1.73]}, "by_charge": {"+2": {"nearest_atoms_Å": {"N": [1.8, 1.8, 1.82, 1.85]}, "guest_off_its_site_Å": 0.13, "largest_move_of_a_host_atom_Å": 0.44, "the_cell's_moment_μB": 2, "moment_on_the_guest_μB": 0.81, "highest_filled_orbital": {"eV": -0.11, "percent_on_the_guest": 1}, "lowest_empty_orbital": {"eV": 2.61, "percent_on_the_guest": 37}}, "+1": {"nearest_atoms_Å": {"N": [1.81, 1.85, 1.85, 1.87]}, "guest_off_its_site_Å": 0.16, "largest_move_of_a_host_atom_Å": 0.54, "the_cell's_moment_μB": 1, "moment_on_the_guest_μB": 0.56, "highest_filled_orbital": {"eV": -0.01, "percent_on_the_guest": 8}, "lowest_empty_orbital": {"eV": 3.62, "percent_on_the_guest": 47}}, "0": {"nearest_atoms_Å": {"N": [1.85, 1.89, 1.91, 1.95]}, "guest_off_its_site_Å": 0.22, "largest_move_of_a_host_atom_Å": 0.56, "the_cell's_moment_μB": 0, "highest_filled_orbital": {"eV": 0.64, "percent_on_the_guest": 30}, "lowest_empty_orbital": {"eV": 5.11, "percent_on_the_guest": 49}}, "-1": {"nearest_atoms_Å": {"N": [1.96, 1.98, 1.98, 1.99]}, "guest_off_its_site_Å": 0.34, "largest_move_of_a_host_atom_Å": 0.91, "the_cell's_moment_μB": 1, "moment_on_the_guest_μB": 0.77, "highest_filled_orbital": {"eV": 1.27, "percent_on_the_guest": 33}, "lowest_empty_orbital": {"eV": 6.11, "percent_on_the_guest": 55}}, "-2": {"nearest_atoms_Å": {"N": [2.08, 2.1, 2.21, 2.21]}, "guest_off_its_site_Å": 0.57, "largest_move_of_a_host_atom_Å": 1.23, "the_cell's_moment_μB": 4, "moment_on_the_guest_μB": 3.29, "highest_filled_orbital": {"eV": 2.08, "percent_on_the_guest": 45}, "lowest_empty_orbital": {"eV": 6.91, "percent_on_the_guest": 66}}, "-3": {"nearest_atoms_Å": {"N": [2.03, 2.25, 2.26, 2.41], "C": [2.14]}, "guest_off_its_site_Å": 0.86, "largest_move_of_a_host_atom_Å": 1.48, "the_cell's_moment_μB": 3, "moment_on_the_guest_μB": 2.66, "highest_filled_orbital": {"eV": 3.01, "percent_on_the_guest": 44}, "lowest_empty_orbital": {"eV": 7.6, "percent_on_the_guest": 28}}, "-4": {"nearest_atoms_Å": {"N": [2.08, 2.13, 2.27, 2.3], "Si": [2.29, 2.38]}, "guest_off_its_site_Å": 0.68, "largest_move_of_a_host_atom_Å": 1.25, "the_cell's_moment_μB": 2, "moment_on_the_guest_μB": 1.76, "highest_filled_orbital": {"eV": 2.85, "percent_on_the_guest": 50}, "lowest_empty_orbital": {"eV": 7.41, "percent_on_the_guest": 41}}}}}, "structure": {"host": {"relaxed_in": "r²SCAN", "relaxed_by": "our DFT code", "cell": {"a": 5.467, "b": 13.926, "c": 4.85}, "sites": [["Si", "8b", 0.097, 0.2023, 0], ["C", "4a", 0, 0, 0.0491], ["N", "8b", 0.0282, 0.0856, 0.0553], ["N", "8b", 0.1257, 0.228, 0.6543]], "starting_structure": "a calculated one from the Materials Project"}, "defect_in_r²SCAN": {"supercell_vectors_Å": [[10.935, 0.0, 0.0], [5.467, -6.963, -7.274], [5.467, 6.963, -7.274]], "the_16_nearest_atoms_from_the_guest_by_charge_Å": {"+2, not settled": [["N", -0.84, -1.63, -0.07], ["N", 0.29, 0.52, -1.76], ["N", 1.64, 0.55, 0.73], ["N", -1.18, 1.26, 0.76], ["C", -0.66, -2.84, 0.08], ["Si", 1.78, 0.11, 2.42], ["Si", -1.01, 1.47, -2.48], ["Si", -0.97, 1.5, 2.48], ["Si", 1.85, 0.08, -2.48], ["Si", -2.72, 1.49, -0.06], ["N", -2.46, 1.02, -1.69], ["N", 0.24, 0.46, 3.13], ["N", 2.03, -1.52, -2.02], ["Si", 2.89, 1.51, -0.06], ["N", 2.09, -1.53, 2.48], ["N", 3.01, 1.08, -1.72]], "+1": [["N", -0.85, -1.64, -0.02], ["N", 0.31, 0.57, -1.78], ["N", -1.16, 1.3, 0.75], ["N", 1.69, 0.52, 0.71], ["C", -0.63, -2.84, 0.11], ["Si", 1.81, 0.15, 2.41], ["Si", -0.95, 1.52, 2.46], ["Si", -0.98, 1.51, -2.48], ["Si", -2.69, 1.52, -0.07], ["Si", 1.84, 0.14, -2.48], ["N", -2.45, 1.06, -1.71], ["N", 0.26, 0.49, 3.12], ["Si", 2.89, 1.5, -0.07], ["N", 2.05, -1.48, -2.06], ["N", 3.04, 1.11, -1.73], ["N", 2.14, -1.48, 2.62]], "0": [["N", -0.82, -1.66, 0.31], ["N", -1.1, 1.37, 0.78], ["N", 0.38, 0.67, -1.78], ["N", 1.77, 0.47, 0.74], ["C", -0.55, -2.85, 0.28], ["Si", -0.91, 1.55, -2.45], ["Si", -2.62, 1.55, -0.02], ["Si", -0.89, 1.55, 2.47], ["Si", 1.86, 0.18, 2.42], ["Si", 1.87, 0.19, -2.45], ["N", -2.38, 1.08, -1.67], ["N", 0.32, 0.54, 3.15], ["N", 2.06, -1.45, -2.07], ["Si", 2.92, 1.47, -0.03], ["N", 3.12, 1.11, -1.71], ["N", 2.2, -1.44, 2.76]], "-1": [["N", -0.43, -1.57, 1.12], ["N", -1.21, 1.34, 0.86], ["N", 1.67, 0.66, 0.87], ["N", 0.21, 1.07, -1.69], ["N", 1.65, -1.22, -1.81], ["C", -0.52, -2.71, 0.76], ["Si", 1.63, 0.45, -2.32], ["Si", 1.72, 0.35, 2.53], ["Si", -2.69, 1.64, 0.09], ["Si", -1.01, 1.65, 2.5], ["Si", -1.11, 1.83, -2.37], ["Si", 2.77, 1.67, 0.08], ["N", -2.56, 1.28, -1.59], ["N", 0.2, 0.71, 3.28], ["N", 2.96, 1.28, -1.6], ["C", 2.05, -2.37, -2.0]], "-2, not settled": [["N", 1.61, 0.69, 1.05], ["N", -1.26, 1.33, 0.99], ["N", 0.13, 1.36, -1.58], ["N", -0.31, -1.51, 1.42], ["N", 1.42, -1.14, -1.65], ["Si", 1.47, 0.57, -2.12], ["C", -0.53, -2.61, 1.01], ["Si", 1.63, 0.38, 2.69], ["Si", 2.67, 1.71, 0.25], ["Si", -2.72, 1.68, 0.25], ["Si", -1.23, 1.98, -2.25], ["Si", -1.08, 1.68, 2.61], ["N", -2.65, 1.38, -1.46], ["C", 1.87, -2.27, -1.83], ["N", 2.88, 1.32, -1.43], ["N", 0.12, 0.76, 3.45]], "-3, not settled": [["N", -1.48, -1.11, 0.65], ["C", -0.58, -1.9, 0.17], ["N", 1.75, 1.1, 0.58], ["N", 0.35, 1.0, -1.87], ["N", -1.1, 1.97, 0.66], ["Si", 1.73, 0.78, 2.21], ["N", -0.31, -3.16, 0.0], ["Si", 1.85, 0.77, -2.55], ["Si", -0.97, 2.14, 2.29], ["Si", -0.84, 2.01, -2.48], ["Si", -2.56, 2.12, -0.1], ["N", 0.3, 1.26, 3.08], ["N", 2.05, -0.85, 2.66], ["N", -2.41, 1.74, -1.79], ["N", 2.41, -0.85, -2.43], ["Si", 2.87, 2.09, -0.14]]}}}, "notes": {"on all the methods": ["Charges from +4 to −4 were calculated, in a supercell of 84 atoms whose images lie 10.9 Å apart. There, at one mean-value k-point, away from Γ, VASP relaxed 156 defect structures with PBEsol, and then, with r²SCAN, the best at each charge that the defect held. A relaxation stops, often at its first step in the second functional, once it is predicted to gain under 4 meV more in the first or 8 meV in the second (16 after its first step), and that gain is counted. One that runs out of steps may have up to 50 meV left. The size correction (after Kumagai and Oba) uses a static permittivity of 5.0 to 8.9 by axis. Of the structures in PBEsol, 72 began from random distortions, at charges of +3, +2, +1, 0, −1, −2, −3 and −4. Where PBEsol left other forms near the best there, the lowest few were relaxed in r²SCAN too. Last, eleven in PBEsol began from the best structure of a nearby charge. That stage, with its finds carried to nearby charges, lowered the first supercell's own state by 0.75 eV at −3. Since the first supercell's size can decide between close structures, two more of them, at a charge of −1, were relaxed in r²SCAN in a larger one too. No clearly lower state came of that.", "Only the nearest neighbours are listed, so longer bonds may be left out.", "Every value leaves out spin–orbit coupling, which in r²SCAN hardly changes the host's gap.", "The host was relaxed with its symmetry kept. On a coarser k-mesh that both codes took, VASP's gap with the supercell's PAW files differs from our DFT code's in HSE06 by +0.001 eV (+0.0%), and in DD-RSH-CAM by +0.026 eV (+0.4%).", "DD-RSH-CAM's share of exact exchange comes from the electronic permittivity in r²SCAN, and wasn't made self-consistent. Fitted to the screening in the random-phase approximation on r²SCAN's bands, its inverse range is 1.31 Å⁻¹.", "The search can still miss a lower structure. In 91 settled defects of a random sample, twelve further random starting structures at each charge that they held lowered the least energy at some Fermi level by over 0.1 eV in 11, in r²SCAN's first supercell. The median of those falls was 0.4 eV (17% of the gap), and the largest 1.9 eV. Counting unstable charges too, 27 of 424 states fell by over 0.1 eV. This record's values include no such further random structures.", "To scale any error here, 0.1 eV is 1.7% of this crystal's gap in HSE06. The tests and other runs of ours that the methods' notes cite mostly used earlier builds of the programs."], "on r²SCAN": ["Aligned by the mean electrostatic potential, HSE06's valence-band top lies 0.61 eV below r²SCAN's, and its conduction-band bottom 0.23 eV above r²SCAN's, whose gap is 4.94 eV with the supercell's settings. Unless it is said below, a deep level stays put while those edges move, so its depth changes by that edge's shift.", "With r²SCAN, VASP also relaxed the states that are stable or nearly so in a larger supercell, of 168 atoms whose images lie 13.9 Å apart, and corrected them likewise. That changed their energies by +0.15 eV at +2, +0.06 eV at +1, +0.02 eV at 0, −0.04 eV at −1, 0.00 eV at −2 and +0.18 eV at −3. The results include those changes, while the structures and the relaxation that follows a capture are the first cell's. Any other charge takes the change of the nearest one that was repeated. Counting from the valence-band top, the first cell alone gave (+2/+1) at 0.27 eV; (+1/0) at 1.57 eV; (0/−1) at 2.99 eV; (−1/−2) at 4.45 eV; (−2/−3) at 4.93 eV. A still larger cell might move (−2/−3) by up to as much again, either way.", "At a charge of −2, it has 5 N at 2.04 to 2.46 Å, where Si had 4 N at 1.69 to 1.73 Å, and lies 0.5 Å off the site, and 2 N atoms have moved 0.7 to 1.0 Å away from the defect's site. At a charge of −3, with one unpaired electron and 89% of the atoms' spin on one Ru, it has 4 N at 1.96 to 2.35 Å and 1 C at 1.99 Å, where Si had 4 N at 1.69 to 1.73 Å, and lies 0.8 Å off the site, and one N atom has moved 1.4 Å away from the defect's site. At a charge of −1, with one unpaired electron and 83% of the atoms' spin on one Ru, it has 4 N at 1.98 to 2.01 Å, where Si had 4 N at 1.69 to 1.73 Å, and lies 0.4 Å off the site, and one N atom has moved 0.8 Å away from the defect's site. At a charge of 0, it has 4 N at 1.88 to 1.98 Å, where Si had 4 N at 1.69 to 1.73 Å, and lies 0.3 Å off the site. At a charge of +1, with one unpaired electron and 61% of the atoms' spin on one Ru, it has 4 N at 1.85 to 1.91 Å, where Si had 4 N at 1.69 to 1.73 Å.", "By these energies the crystal can't form from N₂ at 1000 K and 1 bar (−1.03 eV for N), so, of the growths that its competing phases allow, the one that needs the least of that gas is taken, whether or not it is the best. These energies put the crystal 82 meV per atom above its competing phases of other formulas, so it is taken as level with them, which narrows the chemical potentials' range or fixes them.", "At a charge of −1 the defect can capture a hole from the valence-band top, which frees 2.93 eV. The atoms then move, by 5.7 amu^½ Å in mass-weighted distance, and give 1.00 eV to phonons, so the emission peaks at 1.92 eV. Of that relaxation, 0.24 eV is the correction for the cell's size, mostly for the ions' polarisation beyond it. The motion and its forces are only those within the cell. By the forces that set off that motion, the phonons' mean energy is 79 meV. That makes the band 0.66 eV wide at half its height in the cold, and 0.69 eV at 300 K. The two states' parabolas cross 0.92 eV up, which is the classical barrier to capture without light. Any error in HSE06's gap passes into these energies. Stiff modes rule the phonons' mean energy, and far softer ones the atoms' motion, so that Huang–Rhys factor can't be trusted. This isn't the light of a transition within Ru's own d or f shells, which wasn't calculated. The hole is taken from its band's edge, though by this method it first traps itself in this crystal, by 0.30 eV, which would lower the zero-phonon line by as much. In our tests of an earlier version of this method in GaN, emission peaks were 0.15 to 0.9 eV too low, or 4 to 26% of its gap.", "Where Ru has a partly filled d or f shell, its levels are less sure, since r²SCAN misplaces such a shell. The spin isn't settled, since in the first supercell, with two unpaired electrons the charge of +2 lies only about 0.07 eV higher than with none; and with two unpaired electrons the charge of −2 lies only about 0.14 eV higher than with none; and with three unpaired electrons the charge of −3 lies only about 0.05 eV higher than with one. That near the valence-band top, and at so high a charge, (+2/+1) may not lie in the gap at all, given the error of the correction for the cell's size.", "With the Fermi level at the valence-band top, the formation energy is 4.15 eV at a charge of +4. By these runs that charge is never stable, and in a larger cell the defect may not keep it.", "With the Fermi level less than 0.47 eV below the conduction-band bottom its energy is below zero, so it would form until it had pushed the Fermi level back. No growth is in equilibrium with so unstable a crystal. ", "At a charge of +3, where it isn't stable, the last carriers may be the band's own, which only so small a cell holds near the defect. The size correction reaches 3.7 eV in the first supercell, so the energy at a charge of +3, −3 and −4 is less sure. The level (+2/+1) lies inside r²SCAN's own valence band, and would leave the gap if it moved with that edge to HSE06's. By this method, the last hole at a charge of +2 is bound hardly more deeply, if at all, than one that traps itself in the perfect crystal, which gains 0.30 eV with its self-interaction avoided. So it may belong or pass to the host, and that charge may not be stable. By this method, the last electron at a charge of −2 and −3 is bound hardly more deeply, if at all, than one that traps itself in the perfect crystal, which gains 1.38 eV with its self-interaction avoided. So it may belong or pass to the host, and those charges may not be stable. Its structure at a charge of +2 isn't described here, and may differ by bonds that are broken or made. HSE06 often makes so wide a gap too narrow, by a few tenths of an eV or, in the widest, by over 2 eV, so levels may lie further from one edge or both than is given, and one just inside the true gap may be missed. The edges' error also passes into the formation energies of charged states, and of those with a shallow or localised carrier.", "The search was cut short on the side of more negative charges, so one that isn't counted may be stable near the conduction band.", "The chemical potentials rest on energies at 0 K in r²SCAN, by our DFT code, of the elements, the host and any competing phases, each relaxed within its symmetry and searched for lower magnetic states in small cells. Those phases were picked from lists of known and predicted crystals by earlier calculations and learned potentials' estimates, so one may have been missed. Unmeasured cells that seem to be only the host with a little of the guest weren't counted."], "on HSE06": ["Our DFT code then relaxed the perfect cell and 17 of the defect's structures in HSE06, on the same lattice. The perfect cell's atoms moved by up to 0.01 Å, which gained 0.07 eV, and the defect's structures were given the same moves beforehand. The valence-band top and the gap of 5.78 eV are HSE06's by our DFT code for the crystal's own cell, whose atoms were relaxed likewise, but on a k-mesh and with its symmetry kept. That widened the gap by 0.01 eV.", "At each structure's end our DFT code searched for a lower electronic state, with the net spin free. The atoms were held in that search, so it can miss a state that is lower only once they have moved. For the states that count it found none more than 0.03 eV lower.", "At a charge of +4 the defect was also relaxed from the structure and spin that it has in DD-RSH-CAM, which gave no clearly lower state that it holds tightly. At a charge of +2 the defect was also relaxed from the structure and spin that it has in DD-RSH-CAM, which gave no clearly lower state that it holds tightly. At a charge of −2 the defect was also relaxed from the structure and spin that it has in DD-RSH-CAM, which gave no clearly lower state that it holds tightly. At a charge of −3 the defect was also relaxed from the structure and spin that it has in DD-RSH-CAM, which gave no clearly lower state that it holds tightly.", "With r²SCAN, VASP also relaxed the states that are stable or nearly so in a larger supercell, of 168 atoms whose images lie 13.9 Å apart, and corrected them likewise. That changed their energies by +0.15 eV at +2, +0.06 eV at +1, +0.02 eV at 0, −0.04 eV at −1, 0.00 eV at −2 and +0.18 eV at −3. HSE06 wasn't run in that cell, and its energies at those charges are given the same changes. A still larger cell might move a level by up to as much again, either way. Any other charge takes the change of the nearest one that was repeated.", "As the Fermi level rises through the gap, the defect's charge goes from +1 to 0, then −1, then −2, then −3. (+1/0) lies 1.24 eV above the valence-band top and 4.55 eV below the conduction-band bottom. (0/−1) lies 2.70 eV above the valence-band top and 3.08 eV below the conduction-band bottom. (−1/−2) lies 4.37 eV above the valence-band top and 1.41 eV below the conduction-band bottom. (−2/−3) lies 5.40 eV above the valence-band top and 0.38 eV below the conduction-band bottom.", "Counting from the valence-band top, the study from r²SCAN's energies, in HSE06's gap of 5.77 eV on r²SCAN's structure, has (+2/+1) at 0.18 eV; (+1/0) at 1.53 eV; (0/−1) at 2.93 eV; (−1/−2) at 4.49 eV; (−2/−3) at 5.12 eV.", "At a charge of −2, it has 4 N at 2.03 to 2.11 Å, where Si had 4 N at 1.69 to 1.73 Å, and lies 0.5 Å off the site, and one N atom has moved 1.1 Å away from the defect's site. At a charge of −1, with one unpaired electron and 72% of the atoms' spin on one Ru, it has 4 N at 1.96 to 2.00 Å, where Si had 4 N at 1.69 to 1.73 Å, and lies 0.4 Å off the site, and one N atom has moved 0.9 Å away from the defect's site. At a charge of −3, with one unpaired electron and 84% of the atoms' spin on one Ru, it has 3 N at 1.93 to 2.15 Å and 1 C at 1.99 Å, where Si had 4 N at 1.69 to 1.73 Å (of which 1 N is now 2.36 Å away), and lies 0.8 Å off the site, and one N atom has moved 1.3 Å away from the defect's site. At a charge of 0, it has 4 N at 1.85 to 1.95 Å, where Si had 4 N at 1.69 to 1.73 Å. At a charge of +1, with one unpaired electron and 53% of the atoms' spin on one Ru, it has 4 N at 1.82 to 1.88 Å, where Si had 4 N at 1.69 to 1.73 Å.", "In HSE06 some of the charge is in a band at a charge of +4, so that state is left out.", "The defect's own relaxation in HSE06 gained 0.12 eV at +3, 0.10 eV at +2, 0.05 eV at +1, 0.04 eV at 0, 0.07 eV at −1, 0.08 eV at −2, 0.03 eV at −3 and 0.04 eV at −4.", "At a charge of 0 the defect can capture an electron from the conduction-band bottom, which frees 3.08 eV. The atoms then move, by 4.6 amu^½ Å in mass-weighted distance, and give 1.03 eV to phonons, so the emission peaks at 2.05 eV. Of that relaxation, 0.26 eV is the correction for the cell's size, mostly for the ions' polarisation beyond it. The motion and its forces are only those within the cell. By the forces that set off that motion, the phonons' mean energy is 102 meV. That makes the band 0.76 eV wide at half its height in the cold, and 0.78 eV at 300 K. The two states' parabolas cross 1.0 eV up, which is the classical barrier to capture without light. Any error in HSE06's gap passes into these energies. Stiff modes rule the phonons' mean energy, and far softer ones the atoms' motion, so that Huang–Rhys factor can't be trusted. This isn't the light of a transition within Ru's own d or f shells, which wasn't calculated. This hybrid's light, as it's calculated here, wasn't checked against measurement.", "Where Ru has a partly filled d or f shell, its levels are less sure, since its starting structures and spins come from semilocal functionals, and a hybrid too can misplace such a shell.", "In the study in r²SCAN, the last electron at a charge of −2 and −3 is bound hardly more deeply, if at all, than one that traps itself in the perfect crystal, which gains 1.38 eV with its self-interaction avoided. So it may belong or pass to the host, and those charges may not be stable. HSE06 often makes so wide a gap too narrow, by a few tenths of an eV or, in the widest, by over 2 eV, so levels may lie further from one edge or both than is given, and one just inside the true gap may be missed.", "The search was cut short on the side of more negative charges, so one that isn't counted may be stable near the conduction band."], "on DD-RSH-CAM": ["Our DFT code then relaxed the perfect cell and 17 of the defect's structures in DD-RSH-CAM, on the same lattice. The perfect cell's atoms moved by up to 0.05 Å, which gained 0.36 eV, and the defect's structures were given the same moves beforehand. The valence-band top and the gap of 7.46 eV are DD-RSH-CAM's by our DFT code for the crystal's own cell, whose atoms were relaxed likewise, but on a k-mesh and with its symmetry kept. That widened the gap by 0.04 eV. DD-RSH-CAM's share of exact exchange falls from 100% at short range to 30% at long range, which is the inverse of the crystal's electronic permittivity, and is half way between at 0.4 Å.", "At each structure's end our DFT code searched for a lower electronic state, with the net spin free. The atoms were held in that search, so it can miss a state that is lower only once they have moved. At a charge of +4 the state that counts is that search's, with opposed moments and no net spin, and lies 1.10 eV below the state with no net spin from which the search began, which is part of its gain on relaxing. At a charge of −2 the state that counts is that search's, with four unpaired electrons, and lies 0.18 eV below the state with two unpaired electrons from which the search began, which is part of its gain on relaxing. At a charge of −3 the state that counts is that search's, with three unpaired electrons, and lies 0.37 eV below the state with one unpaired electron from which the search began, which is part of its gain on relaxing.", "At a charge of +2 the defect was also relaxed from the structure and spin that it has in HSE06, which gave no clearly lower state that it holds tightly. At a charge of −2 the defect was also relaxed from the structure and spin that it has in HSE06, which gave no clearly lower state that it holds tightly. At a charge of −3 the defect was also relaxed from the structure and spin that it has in HSE06, which gave no clearly lower state that it holds tightly.", "With r²SCAN, VASP also relaxed the states that are stable or nearly so in a larger supercell, of 168 atoms whose images lie 13.9 Å apart, and corrected them likewise. That changed their energies by +0.15 eV at +2, +0.06 eV at +1, +0.02 eV at 0, −0.04 eV at −1, 0.00 eV at −2 and +0.18 eV at −3. DD-RSH-CAM wasn't run in that cell, and its energies at those charges are given the same changes. A still larger cell might move a level by up to as much again, either way. Any other charge takes the change of the nearest one that was repeated.", "As the Fermi level rises through the gap, the defect's charge goes from +2 to +1, then 0, then −1, then −2, then −3, then −4. (+2/+1) lies 0.30 eV above the valence-band top and 7.16 eV below the conduction-band bottom. (+1/0) lies 1.79 eV above the valence-band top and 5.67 eV below the conduction-band bottom. (0/−1) lies 3.32 eV above the valence-band top and 4.14 eV below the conduction-band bottom. (−1/−2) lies 4.88 eV above the valence-band top and 2.57 eV below the conduction-band bottom. (−2/−3) lies 6.84 eV above the valence-band top and 0.62 eV below the conduction-band bottom. (−3/−4) lies 7.44 eV above the valence-band top and 0.02 eV below the conduction-band bottom.", "Counting from the valence-band top, the study from r²SCAN's energies, in HSE06's gap of 5.8 eV, has (+2/+1) at 0.18 eV; (+1/0) at 1.53 eV; (0/−1) at 2.93 eV; (−1/−2) at 4.49 eV; (−2/−3) at 5.12 eV. That puts (+2/+1) 5.59 eV, (+1/0) 4.25 eV, (0/−1) 2.84 eV, (−1/−2) 1.28 eV and (−2/−3) 0.65 eV below HSE06's conduction-band bottom.", "At a charge of −2, with four unpaired electrons and 82% of the atoms' spin on one Ru, it has 4 N at 2.08 to 2.21 Å, where Si had 4 N at 1.69 to 1.73 Å, and lies 0.6 Å off the site, and one N atom has moved 1.2 Å away from the defect's site. At a charge of −1, with one unpaired electron and 77% of the atoms' spin on one Ru, it has 4 N at 1.96 to 1.99 Å, where Si had 4 N at 1.69 to 1.73 Å, and lies 0.3 Å off the site, and one N atom has moved 0.9 Å away from the defect's site. At a charge of −3, with three unpaired electrons and 86% of the atoms' spin on one Ru, it has 4 N at 2.03 to 2.41 Å and 1 C at 2.14 Å, where Si had 4 N at 1.69 to 1.73 Å, and lies 0.9 Å off the site, and one N atom has moved 1.5 Å away from the defect's site. At a charge of 0, it has 4 N at 1.85 to 1.95 Å, where Si had 4 N at 1.69 to 1.73 Å. At a charge of −4, with two unpaired electrons and 85% of the atoms' spin on one Ru, it has 4 N at 2.08 to 2.30 Å and 2 Si at 2.29 to 2.38 Å, where Si had 4 N at 1.69 to 1.73 Å, and lies 0.7 Å off the site, and one N atom has moved 1.2 Å away from the defect's site.", "The defect's own relaxation in DD-RSH-CAM gained 1.38 eV at +4, 0.52 eV at +3, 0.19 eV at +2, 0.15 eV at +1, 0.11 eV at 0, 0.26 eV at −1, 0.65 eV at −2, 0.56 eV at −3 and 0.25 eV at −4.", "At a charge of 0 the defect can capture an electron from the conduction-band bottom, which frees 4.14 eV. The atoms then move, by 4.3 amu^½ Å in mass-weighted distance, and give 1.12 eV to phonons, so the emission peaks at 3.02 eV. Of that relaxation, 0.27 eV is the correction for the cell's size, mostly for the ions' polarisation beyond it. The motion and its forces are only those within the cell. By the forces that set off that motion, the phonons' mean energy is 107 meV. That makes the band 0.81 eV wide at half its height in the cold, and 0.83 eV at 300 K. The two states' parabolas cross 2.1 eV up, which is the classical barrier to capture without light. Any error in DD-RSH-CAM's gap passes into these energies. Stiff modes rule the phonons' mean energy, and far softer ones the atoms' motion, so that Huang–Rhys factor can't be trusted. This isn't the light of a transition within Ru's own d or f shells, which wasn't calculated. This hybrid's light, as it's calculated here, wasn't checked against measurement.", "Where Ru has a partly filled d or f shell, its levels are less sure, since its starting structures and spins come from semilocal functionals, and a hybrid too can misplace such a shell. That near the valence-band top, and at so high a charge, (+2/+1) may not lie in the gap at all, given the error of the correction for the cell's size. That near the conduction-band bottom, and at so high a charge, (−3/−4) may not lie in the gap at all, given the error of the correction for the cell's size. The search stops at a charge of −4, though the defect may have room for more electrons. So a level may be missing where the Fermi level is high.", "In the study in r²SCAN, the last hole at a charge of +2 is bound hardly more deeply, if at all, than one that traps itself in the perfect crystal, which gains 0.30 eV with its self-interaction avoided. So it may belong or pass to the host, and that charge may not be stable. In the study in r²SCAN, the last electron at a charge of −2, −3 and −4 is bound hardly more deeply, if at all, than one that traps itself in the perfect crystal, which gains 1.38 eV with its self-interaction avoided. So it may belong or pass to the host, and those charges may not be stable.", "The search can miss holes that are trapped on separate anions, and the hybrid was given a further start for them only where its notes say so, on one choice of atoms. So a state with several holes may lie lower than any here, by some tenths of an eV or more, which would move or add levels on the valence band's side."]}, "run_times": ["HSE06 single point, with a search for lower states, in our DFT code, 2 runs (84 atoms): 262 to 688 s each on 8 vCPUs (AMD EPYC).", "HSE06 relaxation, with a search for lower states, in our DFT code, 18 runs (84 atoms): 236 to 3,119 s each on 8 vCPUs (AMD EPYC, Intel Xeon).", "HSE06 band edges of the host in our DFT code (14 atoms): 15 s on 16 vCPUs (AMD EPYC).", "HSE06 relaxation of the host's own cell in our DFT code (14 atoms): 46 s on 8 vCPUs (Intel Xeon).", "HSE06 band edges of the host in our DFT code (14 atoms): 40 s on 8 vCPUs (AMD EPYC).", "DD-RSH-CAM single point, with a search for lower states, in our DFT code, 2 runs (84 atoms): 283 to 941 s each on 8 vCPUs (AMD EPYC).", "DD-RSH-CAM relaxation, with a search for lower states, in our DFT code, 19 runs (84 atoms): 471 to 14,301 s each on 8 vCPUs (AMD EPYC, Intel Xeon).", "DD-RSH-CAM band edges of the host in our DFT code (14 atoms): 22 s on 16 vCPUs (AMD EPYC).", "DD-RSH-CAM relaxation of the host's own cell in our DFT code (14 atoms): 86 s on 8 vCPUs (AMD EPYC).", "DD-RSH-CAM band edges of the host in our DFT code (14 atoms): 120 s on 8 vCPUs (Intel Xeon).", "HSE06 single point of a reference in our DFT code, 2 runs (2 atoms): 13 to 31 s each on 8 vCPUs (AMD EPYC).", "r²SCAN single point, with a search for lower states, in our DFT code, 7 runs (84 atoms): 35 to 291 s each on 8 vCPUs (AMD EPYC, Intel Xeon).", "r²SCAN single point of a reference in our DFT code, 2 runs (2 atoms): 3 to 7 s each on 8 vCPUs (AMD EPYC).", "G₀W₀ of the host in our DFT code (14 atoms): 20 s on 16 vCPUs (Intel Xeon).", "G₀W₀ of a doped supercell in our DFT code, 3 runs (84 atoms): 52 to 60 s each on 16 vCPUs (Intel Xeon)."]}